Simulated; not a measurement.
{"formula": "Y4Sc5", "space_group": "Fmmm", "property": "relaxed structure and formation energy", "method": {"name": "r²SCAN", "program": "dft", "known_error": "On alloys and other crystals with few anions or none in our tests, it missed measured formation enthalpies by 0.05 eV per atom and volumes by 1.5% on average. Its competing phases and elements may have used any of our builds. Put on one zero, their energies agreed within 0.13 meV per atom in nine of ten, but about one magnetic run in fifty ended in another state."}, "notes": ["A learned potential took the relaxation's first steps, and DFT finished it. No distortion of lower symmetry was looked for, except any that an order of spins or orbitals brings, so the crystal may be unstable against one.", "The hull is built from a list of measured and predicted phases of these elements, in the same method. Most of those were relaxed by a learned potential and then loosely by DFT, which in a few left the potential's cell as it was.", "In our tests the cohesive energies of 22 transition metals missed by 0.4 eV per atom on average, and a compound carries its elements' errors in proportion.", "The states at the Fermi level are averaged over about 0.1 eV.", "A label such as Sc1 counts that element's sites, in the structure's order.", "The formation energy is relative to hcp Y (ferromagnetic in r²SCAN, unlike the real metal; the moments lower that metal by about 40 meV per Y atom) and hcp Sc (ferromagnetic in r²SCAN, unlike the real metal; the moments lower that metal by about 40 meV per Sc atom).", "Our list of phases has no other structure of this formula, so none was compared.", "r²SCAN can give a metal moments that are too large, or that the real one lacks, and can choose the wrong order."], "caution": "Some of these results are doubtful; see the notes after them.", "values": {"formation_energy_eV_per_atom": 0.101, "energy_above_hull_meV_per_atom": 101, "cohesive_energy_eV_per_atom": 3.97, "band_gap_eV": 0.0, "states_at_fermi_level_per_eV_per_atom": 1.28, "unenhanced_sommerfeld_coefficient_mJ_per_K2_per_mol_of_atoms": 3.02, "density_g_per_cm3": 3.71, "volume_Å3_per_atom": 28.86, "magnetic_order": "antiferromagnetic", "kind_of_order_is_decided_in_this_method": false, "net_moment_μB_per_formula_unit": 0.0, "dimensions_of_bonding": 3, "is_polar": false, "nearest_neighbours_Å": {"Sc–Sc": 3.26, "Y–Sc": 3.27}, "neighbours": {"Y": "7 Sc at 3.27 to 3.54 Å and 5 Y (2 at 3.58, 2 at 3.62 and 1 at 3.67 Å) [cuboctahedron]", "Sc1": "4 Y at 3.27 Å and 8 Sc (4 at 3.32 and 4 at 3.48 Å) [cuboctahedron]", "Sc2": "6 Sc (2 at 3.26, 2 at 3.32 and 2 at 3.63 Å) and 6 Y (4 at 3.47 and 2 at 3.54 Å) [cuboctahedron]", "Sc3": "6 Sc (2 at 3.26, 2 at 3.48 and 2 at 3.60 Å) and 6 Y (4 at 3.34 and 2 at 3.42 Å) [cuboctahedron]"}, "lowest_mixture_of_other_formulas": [{"formula": "Sc", "share_of_atoms": 0.556}, {"formula": "Y", "share_of_atoms": 0.444}], "energy_above_that_mixture_meV_per_atom": 101}, "structure": {"cell": {"a": 4.996, "b": 13.997, "c": 14.858}, "sites": [["Y", "16m", 0, 0.1582, 0.162], ["Sc", "4a", 0, 0, 0], ["Sc", "8h", 0, 0.3439, 0], ["Sc", "8i", 0, 0, 0.3371]], "relaxed_in": "r²SCAN", "before_relaxation": {"source": "a calculated one from the Alexandria database", "space_group": "I4/mmm", "cell": {"a": 10.178, "c": 4.838}, "sites": [["Y", "8i", 0.3245, 0, 0], ["Sc", "2a", 0, 0, 0], ["Sc", "8h", 0.3371, 0.3371, 0]]}}, "notes_on_the_results": {"notes": ["The crystal's relaxation began in space group I4/mmm with 9 atoms in the primitive cell, and didn't keep that symmetry.", "The magnetic order is undecided, since the lowest states are too close to rank with confidence.", "Against the structure on which the magnetic orders were first compared, the lowest one's relaxation strains the crystal by up to 3.6% and shifts atoms by up to 0.08 Å."]}, "run_times": {"relaxation_and_ground_state": ["The learned potential PET-MAD, first guess at the structure, which DFT may not use (9 atoms): 11 s on 4 vCPUs (AMD EPYC).", "r²SCAN single point, 13 runs (9 atoms): from 15 s (160 k-points, light settings) to 2.1 min (160 k-points, spin-polarised, light settings) on 4 vCPUs (Intel Xeon), summing to 14 min.", "r²SCAN single point, 10 runs (spin-polarised): from 21 s (18 atoms, 96 k-points, light settings) to 74 s (18 atoms, 180 k-points) on 16 vCPUs, summing to 7.3 min.", "r²SCAN relaxation, 5 runs (spin-polarised): from 13 s (9 atoms, 160 k-points, 5 steps) to 97 s (9 atoms, 160 k-points, 2 steps) on 16 vCPUs, summing to 3.5 min.", "r²SCAN single point with band energies (9 atoms, 360 k-points, bands at 186 k-points, spin-polarised): 44 s on 16 vCPUs (AMD EPYC).", "Together these used 4.0 vCPU-hours."]}}